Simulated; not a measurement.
{"formula": "RhAu5", "space_group": "Cm", "property": "magnetic ground state among collinear orders", "method": {"name": "r²SCAN", "program": "dft", "known_error": "On metals with no moment on V to Ni or in an f shell in our tests, it told rightly whether a magnet has a net moment or is an antiferromagnet in 4 of 7, gave moments to 7 of 18 that have no magnetic order, and made weak magnets' moments several times too large. Its competing phases and elements may have used any of our builds. Put on one zero, their energies agreed within 0.13 meV per atom in nine of ten, but about one magnetic run in fifty ended in another state."}, "notes": ["The moments are spins alone, and a site's is that within a sphere whose radius is about 0.4 of its atom's shortest bond.", "The values with spin–orbit coupling rest on a further run, with no atom moved and the spins started along c. All the others leave it out.", "The magnetic orders were compared without spin–orbit coupling, which is strong on Rh, and can change which is lowest.", "r²SCAN can give a metal moments that are too large, or that the real one lacks, and can choose the wrong order."], "caution": "Some of these results are doubtful; see the notes after them.", "structure": {"cell": {"a": 10.943, "b": 2.822, "c": 6.888, "beta": 106.81}, "sites": [["Rh", "2a", 0, 0, 0], ["Au", "2a", 0.0526, 0, 0.6091], ["Au", "2a", 0.3359, 0, 0.6737], ["Au", "2a", 0.3903, 0, 0.2658], ["Au", "2a", 0.6657, 0, 0.3296], ["Au", "2a", 0.7152, 0, 0.9423]], "relaxed_in": "r²SCAN", "starting_structure": "a calculated one from the Alexandria database"}, "values": {"magnetic_order": "antiferromagnetic", "kind_of_order_is_decided_in_this_method": false, "net_moment_μB_per_formula_unit": 0.0, "site_moments_μB": {"Rh": [0.76, -0.76]}, "with_spin_orbit": {"sizes_of_spin_moments_μB": {"Rh": 0.84}}, "without_it_on_the_same_k_points": {"sizes_of_spin_moments_μB": {"Rh": 0.89}}, "list_of_orders": [{"order": "the ground state's order (spins opposed in none of the Rh–Rh pairs at 2.82 Å, none at 5.65 Å, half at 6.89 Å and none at 6.92 Å)", "energy_meV_per_magnetic_atom": -3.5}, {"order": "spins opposed in none of the Rh–Rh pairs at 2.82 Å, none at 5.65 Å, all at 6.89 Å and none at 6.92 Å", "energy_meV_per_magnetic_atom": -1.8}, {"order": "parallel spins", "energy_meV_per_magnetic_atom": 0}, {"order": "spins opposed in none of the Rh–Rh pairs at 2.82 Å, 2/3 at 5.65 Å, all at 6.89 Å and all at 6.92 Å (0.6 μB on Rh)", "energy_meV_per_magnetic_atom": 1.7}]}, "ground_state": {"method": "r²SCAN", "program": "dft", "energy_above_hull_meV_per_atom": 89}, "notes_on_the_results": {"notes": ["By their coarse meshes of k-points, the list's energies can be several meV off.", "The magnetic order is undecided, since the lowest states are too close to rank with confidence. One of them has a net moment of 0.8 μB per formula unit, and the values are for another. Spins are parallel out to 5.65 Å, and opposed in half of the Rh–Rh pairs at 6.89 Å and in none at 6.92 Å. The spins form (001) layers 6.6 Å apart, two up and two down.", "This is the lowest state found from ten collinear starts. The list's distances and energies, per Rh, are from rougher runs with fewer k-points, on the structure relaxed from parallel spins. With the full k-points, and relaxed only where that promised a gain, this state lies 2.8 meV per Rh below parallel spins. Relaxing this order promised next to no gain, so its structure is the one to which the parallel start relaxed. The list leaves out further states, from +4.1 up."]}}